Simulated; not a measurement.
{"formula": "HfZr2NiAg2Al3", "space_group": "Amm2", "property": "plasma frequency and Fermi velocity", "method": {"name": "r²SCAN", "program": "The DFT code and BoltzTraP2 26.3.1", "known_error": "In our tests on 28 metals, its plasma frequencies missed the measured ones by 13% in the median and were mostly too high, most of all in the magnets Fe and FeSn, at 1.7 and 2.6 times the measured."}, "notes": ["BoltzTraP2 interpolated the bands from 570 irreducible k-points. The sums over the Fermi surface are at 300 K, without spin–orbit coupling. The plasma frequency is Drude's, unscreened. All electrons are taken to have one mean free path λ, which isn't calculated. Correlations that make electrons heavier are left out."], "structure": {"cell": {"a": 4.087, "b": 11.522, "c": 6.729}, "sites": [["Hf", "2a", 0, 0, 0], ["Zr", "4d", 0, 0.1975, 0.41], ["Ni", "2a", 0, 0, 0.6129], ["Ag", "4e", 0.5, 0.1644, 0.1067], ["Al", "2b", 0.5, 0, 0.375], ["Al", "4e", 0.5, 0.1181, 0.725]], "relaxed_in": "r²SCAN", "starting_structure": "a calculated one from the Open Quantum Materials Database"}, "values": {"plasma_frequency_eV": 2.21, "rms_fermi_velocity_1e5_m_per_s": 2.73, "resistivity_times_mean_free_path_1e-16_ohm_m2": 31.0, "lowest_plasma_frequency_eV": 1.49, "highest_plasma_frequency_eV": 3.16, "resistivity_times_mean_free_path_along_best_axis_1e-16_ohm_m2": 17.1, "resistivity_times_mean_free_path_along_worst_axis_1e-16_ohm_m2": 54.7}, "ground_state": {"method": "r²SCAN", "program": "dft", "energy_above_hull_meV_per_atom": 70, "magnetic_order": "none"}, "notes_on_the_results": {"notes": ["The plasma frequency is 3.16 eV along a, 1.57 along b and 1.49 along c, with a root mean square of 2.21. On their own k-mesh, these sums have 0.44 states per eV and atom at the Fermi level.", "The resistivity times λ is 17.1 × 10⁻¹⁶ Ω m² along a, 49.7 along b and 54.7 along c, with a harmonic mean of 31.0."]}, "run_times": {"this_property": ["r²SCAN single point with band energies (9 atoms, 288 k-points, bands at 92 k-points): 27 s on 4 vCPUs (AMD EPYC).", "r²SCAN single point with band energies, 4 runs (9 atoms, 288 k-points): from 14 s (bands at 230 k-points) to 26 s (bands at 320 k-points) on 16 vCPUs, summing to 81 s.", "BoltzTraP2, band interpolation and Boltzmann transport, 3 runs (9 atoms, 7 bands): from 3 s (92 irreducible k-points) to 4 s (570 irreducible k-points) on 4 vCPUs (AMD EPYC), summing to 10 s.", "Together these used 24 vCPU-minutes."]}}